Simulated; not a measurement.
{"step": "Al(C2H5)I* → AlI* + C2H5*", "face": "Al₃Ta(110)", "about": "Part of a network of reactions for the thermal atomic layer deposition of Al3Ta on itself. The slab was cut from the crystal at rev-vdW-DF2's lattice (a = 3.846, c = 8.550 Å), and is 8.1 Å thick, with its lowest 57% of atoms held and Al outermost. In rev-vdW-DF2 it had the lowest surface energy of 23 endings of 9 low-index faces that aren't polar, each in its smallest cell, at chemical potentials midway between those of the film's equilibria with its two neighbouring solids. In rev-vdW-DF2's tests of this slab with Cl, CO and an adatom, a finer k-mesh than the energies' moved an energy of adsorption by up to 0.01 eV (0.7%), a wider cell (where the site was the same) by 0.01 eV (0.6%), and more held layers by 0.04 eV (2.3%), where the percentages are of those energies' mean size.", "method": "Plane-wave PAW DFT in our DFT code. rev-vdW-DF2 made the structures and vibrations, from starts that learned potentials proposed, and r²SCAN+rVV10, optB88-vdW and RPBE are single points on those structures. optB88-vdW is close kin to rev-vdW-DF2, so their agreement shows little, and RPBE has no dispersion, so it binds large fragments too weakly. A star marks what is adsorbed. Each fragment is alone in its cell on a clean face, where a film that grows is crowded and rough. Energies are electronic, with no zero-point energy unless they say so. The slab is Al66Ta18, with its lowest 48 atoms held, in a cell of 1.40 nm² by 25 Å, with a dipole correction. Its k-mesh is 2×2 shifted for structures and 3×3 for energies, which are extrapolated from a Gaussian smearing of 0.2 eV. Each energy had a search for lower electronic states. rev-vdW-DF2's also tested for a magnet, and the other methods have spin only where it found one. Wavenumbers are with the slab held still, so by the reduced mass the stretch of a bond to one of its atoms is too low, by up to about half where that atom is much the lighter. Reactants and products are each at their lowest found, and apart, from runs that aren't among those timed here. Atoms count as bonded within 1.22 times the sum of their covalent radii plus 0.1 Å, and hollows of different stacking aren't told apart.", "search": "The learned potential PET-MAD began 18 scans and 40 guesses with the bonds half made, and refined the lowest, which it also tried at 24 other places. Another learned potential climbed from 32 copies of the lowest tops. DFT tried 3 of the lowest paths, and a lower one may exist. Moves between sites and conformers are taken to be faster than the step. One calculator jumped between all these structures, which is the likely cause of any warning on its trajectory's energy.", "known_errors": ["Against 15 barriers of small molecules on Ru, Rh, Ir and NiAl, derived from measurements (three are those of functionals that match molecular beams, one of them RPBE), the mean absolute error was 0.41 eV (46% of the mean size) in rev-vdW-DF2, 0.50 (55%) in r²SCAN+rVV10, 0.35 (39%) in optB88-vdW and 0.16 (18%) in RPBE. On average rev-vdW-DF2 put the 7 from the gas 0.56 eV (77%) too low, the 5 splittings on the surface 0.29 eV (31%) too low and the 3 recombinations 0.28 eV (22%) too high. In rev-vdW-DF2, 29 differences between them of over 0.2 eV (0.87 on average) were 58% off, and 86% had the right sign. So rev-vdW-DF2 missed our pass mark (0.2 eV and 25%, with differences under 50% off and 85% right in sign). RPBE met it. Trends between faces are barely tested. No measured case had a halogen, a precursor or a large ligand, or was on Mo or a silicide.", "In all 26 whole reactions that were checked against tabulated enthalpies (of metal halides, carbonyls and RuO₄), all four methods put the way from the gaseous precursor to the film too far uphill, by a mean 1.6 to 1.9 eV a molecule (47% to 57% of the mean size). Their spread doesn't show this error, and how it's shared among the steps is unknown.", "A random 162 steps were searched again on PET-MAD alone, about three times as hard and from another seed. In rev-vdW-DF2 its top was over 0.1 eV lower (about 14% of a typical barrier) in 24, and that much higher in 11. Only 10 of the lower ones were converged saddles that lead to the products, and those were at most 0.5 eV lower.", "As a test of the program alone, VASP made r²SCAN+rVV10 single points on the same structures for 1099 steps of smaller fragments without spin. Its barriers differed from our DFT code's by a mean 0.004 eV (0.6% of their mean size), and by at most 0.03."], "outcome": "The top is a saddle that was converged on DFT's forces, with a negative curvature along its mode. DFT relaxations from its two sides gave the structures before and after it. Those could stop at 0.05 eV/Å, so either may be a shelf and no true minimum.", "top_above_the_reactants_eV": {"r²SCAN+rVV10": 0.9, "optB88-vdW": 0.8, "RPBE": 0.76}, "reaction_energy_eV": {"rev-vdW-DF2": 0.55, "r²SCAN+rVV10": 0.74, "optB88-vdW": 0.52, "RPBE": 0.53, "range": "0.22 eV, 38% of their mean size (0.22 eV without RPBE)", "signs": "agree"}, "rates": {"about": "By transition-state theory, at kT/h over the highest in free energy of the top and the two sides, with no tunnelling, diffusion or count of equivalent paths. Where two fragments meet, a constant is per site, and is to be multiplied by both coverages. The adsorbate's atoms vibrate harmonically on a rigid slab, with imaginary modes and those under 50 cm⁻¹ raised to that, which understates the entropy of what is loosely bound.", "°C": [200, 300, 400], "forward": {"rev-vdW-DF2_zero_point_change_to_the_top_eV": -0.02, "rev-vdW-DF2_prefactor_over_the_top_at_300_°C_per_s": "1.2e+12", "log10_rate_constant_per_s": {"rev-vdW-DF2": [3.5, 5.0, 6.1], "r²SCAN+rVV10": [2.7, 4.3, 5.5], "optB88-vdW": [3.7, 5.2, 6.2], "RPBE": [4.1, 5.5, 6.5], "range": [1.4, 1.2, 1.0], "range_without_RPBE": [1.0, 0.9, 0.7]}}, "backward": {"rev-vdW-DF2_zero_point_change_to_the_top_eV": -0.01, "rev-vdW-DF2_prefactor_over_the_top_at_300_°C_per_s": "1.6e+12", "log10_rate_constant_per_s": {"rev-vdW-DF2": [9.4, 9.9, 10.3], "r²SCAN+rVV10": [10.6, 10.9, 11.1], "optB88-vdW": [9.3, 9.8, 10.2], "RPBE": [9.9, 10.3, 10.6], "range": [1.3, 1.1, 0.9], "range_without_RPBE": [1.3, 1.1, 0.9]}}}, "in_rev-vdW-DF2": {"apart": {"Al(C2H5)I*": "Al to 4 Al and 1 Ta; I to 1 Al", "AlI*": "Al to 4 Al and 1 Ta; I to 1 Al", "C2H5*": "C to 1 Al"}, "along_the_path": {"before": {"eV_against_the_top_on_the_structures_mesh": -0.83, "parting_Al1–C2_Å": 1.99, "bonded": "Al to 4 Al and 1 Ta; I to 1 Al"}, "top": {"eV_against_the_top_on_the_structures_mesh": 0.0, "parting_Al1–C2_Å": 3.49, "bonded": "Al to 5 Al and 1 Ta; C to 1 Al"}, "after": {"eV_against_the_top_on_the_structures_mesh": -0.05, "parting_Al1–C2_Å": 3.65, "bonded": "Al to 5 Al and 1 Ta; C to 1 Al"}}, "at_the_top": {"bonds_to_the_slab_Å": {"Al1–Al(s)": [2.54, 2.69, 2.7, 2.93, 3.02], "Al1–Ta(s)": [3.28], "C2–Al(s)": [2.04]}, "own_bonds_Å": {"C2–H3": 1.11, "C2–H4": 1.1, "C2–C5": 1.53, "C5–H6": 1.11, "C5–H7": 1.1, "C5–H8": 1.1, "Al1–I9": 2.54}, "bader_charge_e": -1.02, "bader_charges_e": {"Al1": 0.36, "C2": -0.61, "H3": -0.03, "H4": -0.01, "C5": 0.02, "H6": -0.07, "H7": 0.0, "H8": -0.01, "I9": -0.68}, "work_function_eV": {"clean": 4.01, "with_it": 4.43}, "d_band_centre_of_the_bonded_atoms_when_clean_eV": 0.47, "largest_move_of_a_slab_atom_Å": 0.57, "wavenumbers_cm-1": "16 23 50 73 89 100 109 204 207 217 366 420 573 875 917 991 1124 1199 1356 1385 1411 1444 2841 2890 2934 2950 2978", "structure_Å": "Al1 0.00 0.00 1.16; C2 -1.45 2.93 2.37; H3 -1.62 4.02 2.31; H4 -0.55 2.80 2.98; C5 -2.64 2.24 3.03; H6 -3.59 2.44 2.48; H7 -2.82 2.60 4.06; H8 -2.52 1.15 3.07; I9 0.43 -0.50 3.62; Ta(s) -2.28 -0.04 -1.19; Al(s) 0.46 -0.07 -1.34; Al(s) -0.94 -2.26 0.02; Al(s) 1.72 2.08 0.03; Al(s) 1.76 -2.19 0.04; Al(s) -0.94 2.42 0.46"}}, "doubts": ["Some of these results are doubtful; see the notes after them."], "notes_on_the_results": {"doubts": ["AlI* moves an atom of the slab by 0.86 Å, so it doesn't simply lie on the face as that was cut.", "On a rigid slab the saddle has no imaginary mode, so its lowest one is left out of the rates."]}, "run_times": ["a search for a fragment's poses with the learned potential PET-MAD (93 atoms): 618 s on 16 vCPUs (AMD EPYC).", "a search for a step's saddles with the learned potential PET-MAD (93 atoms): 1,315 s on 16 vCPUs (AMD EPYC).", "rev-vdW-DF2 search for a saddle and its ends in our DFT code, with the learned potential PET-MAD choosing the steps, 2 runs (93 atoms): 225 to 1,507 s each on 16 vCPUs (AMD EPYC).", "rev-vdW-DF2 relaxation of a slab in our DFT code (84 atoms): 35 s on 16 vCPUs (AMD EPYC).", "rev-vdW-DF2 single point on a slab in our DFT code, with a search for lower electronic states, 3 runs (84 to 93 atoms): 18 to 643 s each on 16 vCPUs (AMD EPYC, Intel Xeon).", "r²SCAN+rVV10 single point on a slab in our DFT code, with a search for lower electronic states, 2 runs (84 to 93 atoms): 126 to 365 s each on 16 vCPUs (AMD EPYC, Intel Xeon).", "optB88-vdW single point on a slab in our DFT code, with a search for lower electronic states, 2 runs (84 to 93 atoms): 29 to 63 s each on 16 vCPUs (AMD EPYC).", "RPBE single point on a slab in our DFT code, with a search for lower electronic states, 2 runs (84 to 93 atoms): 28 to 42 s each on 16 vCPUs (AMD EPYC).", "searches for saddles and their ends with a learned potential, and not DFT (93 atoms): 32 s on one shared H100.", "rev-vdW-DF2 force constants of an adsorbate by finite differences in our DFT code, 2 runs (93 atoms): 378 to 380 s each on 16 vCPUs (AMD EPYC)."]}